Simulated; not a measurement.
{"formula": "Ti2AuZn", "space_group": "P4/mmm", "property": "altermagnetism and spin splitting", "method": {"name": "r²SCAN", "program": "dft", "known_error": "Its classing of a given order agreed with a second analysis for all 137 antiferromagnets in our tests, so it is as sure as the calculated order and structure."}, "notes": ["The values leave out spin–orbit coupling.", "The remaining notes are on the crystal's structure and ground state.", "r²SCAN can give a metal moments that are too large, or that the real one lacks, and can choose the wrong order."], "structure": {"cell": {"a": 4.012, "c": 4}, "sites": [["Ti", "2e", 0, 0.5, 0.5], ["Au", "1a", 0, 0, 0], ["Zn", "1c", 0.5, 0.5, 0]], "relaxed_in": "r²SCAN", "starting_structure": "a calculated one from the Alexandria database"}, "values": {"is_altermagnet": false, "largest_spin_moment_within_a_sphere_μB": 0.78}, "ground_state": {"method": "r²SCAN", "program": "dft", "energy_above_hull_meV_per_atom": 4, "magnetic_order": "antiferromagnetic"}, "notes_on_the_results": {"notes": ["In the calculated order, spins are parallel out to 2.84 Å, and opposed in 1/3 of the Ti–Ti pairs at 4.01 Å and in all at 4.90 Å. The real crystal's pattern can be another.", "It isn't an altermagnet, since a translation takes one spin's atoms to the other's, which makes the two spins' bands the same at every k-point. None of the orders that were searched is one."]}}